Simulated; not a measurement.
{"pair": "As–Tl", "atomic_numbers": [33, 81], "series": ["Short-range repulsion between As and another atom", "Short-range repulsion between Tl and another atom"], "about": "The energy of two neutral atoms as they're pushed together, over that of the separate atoms in the same method. It sets how an ion scatters and slows in plasma etching, sputtering and implantation. Each value is that of the lowest electronic state found with the nuclei at rest. A real collision can be too fast to stay in that state, and can eject electrons, and in a solid the neighbours change the last few eV.", "method": "All-electron calculations in PySCF, spin-unrestricted, with scalar relativity (spin-free X2C), Gaussian nuclei, density fitting and no spin–orbit coupling. The basis is Dyall's uncontracted all-electron triple-zeta one, to which we added even-tempered diffuse functions, and d and f functions in its gaps. It has no counterpoise correction. Of the functionals, r²SCAN is the main one, and only ωB97M-V has a term for dispersion.", "search": "At each distance r²SCAN searched the spins and the numbers of filled σ, π, δ and φ orbitals, in the like double-zeta basis, with real orbitals and the symmetry C2v. It moved one electron at a time, tried the neighbouring distances' configurations and orbitals, and tried opposite spins on the two atoms. The other methods ranked up to twelve of its configurations within 2 eV of its lowest, in that basis. Its own lowest few and each of theirs were then run in the triple-zeta basis, where each method gives its lowest. They all start from r²SCAN's orbitals, so they can miss a state that it puts higher or lacks, as where Hartree–Fock would part the two spins further, or slide into another of the same symmetry. No solution's stability was tested, so one may be a saddle point, and too high. For each free atom, up to eight within 2 eV were run in every method. A d-block atom was also run from every high-spin filling of its s and d orbitals, and of their hybrids. Under about 100 eV, Hartree–Fock then made a like search of its own for the pair, and gives the lower of its two results. MP2 and CCSD(T) weren't run on that search's states.", "correlated_methods": "CCSD(T) is unrestricted MP2 in the triple-zeta basis, plus the difference between CCSD(T) and MP2 in the double-zeta one, without its highest empty orbitals. For the pair it's the lowest over the configurations that are lowest in r²SCAN, ωB97M-V or MP2. A run with an amplitude over 0.6 has broken down, and isn't counted, for the pair or for an atom. CCSD(T) also needs the same Hartree–Fock determinant in both bases. So under 100 eV it isn't given where a jump in the difference between their MP2 correlation energies suggests otherwise, as at about 0.2% of points. MP2 and CCSD(T) correlate the outer 28 of the 114 electrons, and are given only at distances where a gap still lies between those and the rest. In MP2 tests of four heavy pairs that freeze shallow shells, that raised the repulsion by up to 4% at 20 to 110 eV, and by up to 16% at a few eV.", "formulas": "ZBL, Kr–C and Molière aren't calculations of this pair. They're the general screened Coulomb formulas that simulators of sputtering and implantation use, with the last two on Firsov's screening length, as in SDTrimSP's manual (Mutzke et al., report IPP 2019-02).", "numerical_checks": "A sample of 89 pairs was searched again, about twice as widely. Atoms with open d shells are the hardest to search, and there is one such atom in 39 of those pairs, and two in 14. Of the sample's 1845 distances, the second search was over 0.05 eV lower at 5 (at worst by 0.08 eV, for Mg–La at 2.2 Å, or 4% of its energy of 2.11 eV), and the first at 4 (at worst by 0.12 eV, for Br–Zr at 2 Å, or 7.1% of its energy of -1.67 eV). At 24 test geometries of 12 pairs, a much finer grid, exact integrals on the same density, and dropping fewer nearly dependent functions each moved r²SCAN's repulsion by at most 0.004 eV, and at most 0.7%.", "lab_check": "This sort of pair hasn't been checked against measurements, which we have only for pairs of noble gases. Pairs of noble gases missed our check against 26 curves of 14 pairs, which were fitted to the scattering of fast beams between 1954 and 1974, and mostly come from one review (Leonas, Sov. Phys. Usp. 15, 266 (1973)). At the middles of those curves, from 0.4 to 78 eV, r²SCAN's closest approach is off by a mean 5.4% (the mark was 5%, the signed mean is +3.7% and the worst 13%), CCSD(T)'s by 5.4% and the ZBL formula's by 9.7%. In its changes between pairs, of a mean 0.61 Å, r²SCAN is off by 21% (the mark was a third), with the right sign in 219 of the 222 over 0.1 Å.", "doubts": ["All the methods lack spin–orbit coupling, which is strong in Tl. In rough tests of six pairs with W, Pt, Pb or Bi (smeared r²SCAN without spin, in the double-zeta basis), it raised the repulsion by 8 to 48% at 2 to 5 eV, and moved it by up to 5% near 35 eV, and by at most 0.6% over 200 eV. So the last few eV are probably too low, and the free atom's spin needn't be the real one's."], "free_atoms_in_r²SCAN": {"As": {"spin": 3, "highest_filled_level_eV": -6.31}, "Tl": {"spin": 1, "highest_filled_level_eV": -2.89}}, "energies_eV": [{"distance_Å": 0.35, "r²SCAN": 9198.9, "LDA": 9176.8, "PBE0": 9193.2, "ωB97M-V": 9197.9, "Hartree–Fock": 9208.2, "ZBL": 10021.7, "Kr–C": 9012.8, "Molière": 10277.9}, {"distance_Å": 0.4, "r²SCAN": 6346.4, "LDA": 6328.2, "PBE0": 6342.3, "ωB97M-V": 6346.0, "Hartree–Fock": 6355.2, "ZBL": 6898.6, "Kr–C": 6145.5, "Molière": 7330.9}, {"distance_Å": 0.45, "r²SCAN": 4486.7, "LDA": 4471.1, "PBE0": 4483.4, "ωB97M-V": 4486.9, "Hartree–Fock": 4495.1, "ZBL": 4883.3, "Kr–C": 4304.1, "Molière": 5339.3}, {"distance_Å": 0.5, "r²SCAN": 3200.2, "LDA": 3187.1, "PBE0": 3197.5, "ωB97M-V": 3200.2, "Hartree–Fock": 3206.4, "ZBL": 3535.8, "Kr–C": 3082.0, "Molière": 3948.9}, {"distance_Å": 0.6, "r²SCAN": 1697.4, "LDA": 1688.7, "PBE0": 1695.8, "ωB97M-V": 1697.7, "Hartree–Fock": 1700.6, "ZBL": 1953.8, "Kr–C": 1665.7, "Molière": 2231.7}, {"distance_Å": 0.7, "r²SCAN": 973.7, "LDA": 967.1, "PBE0": 972.9, "ωB97M-V": 974.2, "Hartree–Fock": 977.3, "ZBL": 1138.1, "Kr–C": 949.4, "Molière": 1300.2}, {"distance_Å": 0.8, "r²SCAN": 588.5, "LDA": 582.5, "PBE0": 588.1, "ωB97M-V": 589.0, "Hartree–Fock": 594.1, "ZBL": 689.5, "Kr–C": 562.2, "Molière": 773.8}, {"distance_Å": 0.9, "r²SCAN": 361.2, "LDA": 356.4, "PBE0": 361.1, "ωB97M-V": 361.7, "Hartree–Fock": 366.4, "MP2": 362.6, "CCSD(T)": 363.5, "ZBL": 431.0, "Kr–C": 342.2, "Molière": 468.0}, {"distance_Å": 1.0, "r²SCAN": 223.0, "LDA": 219.2, "PBE0": 223.0, "ωB97M-V": 223.5, "Hartree–Fock": 227.3, "MP2": 223.3, "CCSD(T)": 224.3, "ZBL": 276.5, "Kr–C": 212.5, "Molière": 286.6}, {"distance_Å": 1.1, "r²SCAN": 139.1, "LDA": 136.0, "PBE0": 139.2, "ωB97M-V": 139.6, "Hartree–Fock": 142.8, "MP2": 138.9, "CCSD(T)": 139.7, "ZBL": 181.5, "Kr–C": 134.0, "Molière": 177.3}, {"distance_Å": 1.2, "r²SCAN": 87.82, "LDA": 85.17, "PBE0": 87.99, "ωB97M-V": 88.21, "Hartree–Fock": 91.23, "MP2": 87.31, "CCSD(T)": 88.16, "ZBL": 121.6, "Kr–C": 85.51, "Molière": 110.6}, {"distance_Å": 1.3, "r²SCAN": 55.91, "LDA": 53.59, "PBE0": 56.1, "ωB97M-V": 56.27, "Hartree–Fock": 59.18, "MP2": 55.32, "CCSD(T)": 56.13, "ZBL": 83.0, "Kr–C": 55.05, "Molière": 69.45}, {"distance_Å": 1.4, "r²SCAN": 35.67, "LDA": 33.59, "PBE0": 35.87, "ωB97M-V": 36.0, "Hartree–Fock": 38.87, "MP2": 35.09, "CCSD(T)": 35.86, "ZBL": 57.62, "Kr–C": 35.69, "Molière": 43.88}, {"distance_Å": 1.5, "r²SCAN": 22.61, "LDA": 20.72, "PBE0": 22.82, "ωB97M-V": 22.93, "Hartree–Fock": 25.77, "MP2": 22.09, "CCSD(T)": 22.81, "ZBL": 40.62, "Kr–C": 23.28, "Molière": 27.87}, {"distance_Å": 1.6, "r²SCAN": 14.11, "LDA": 12.37, "PBE0": 14.31, "ωB97M-V": 14.41, "Hartree–Fock": 17.2, "MP2": 13.66, "CCSD(T)": 14.32, "ZBL": 29.03, "Kr–C": 15.26, "Molière": 17.78}, {"distance_Å": 1.8, "r²SCAN": 4.938, "LDA": 3.442, "PBE0": 5.105, "ωB97M-V": 5.211, "Hartree–Fock": 7.861, "MP2": 4.609, "CCSD(T)": 5.134, "ZBL": 15.38, "Kr–C": 6.64, "Molière": 7.315}, {"distance_Å": 2.0, "r²SCAN": 1.182, "LDA": -0.147, "PBE0": 1.306, "ωB97M-V": 1.411, "Hartree–Fock": 3.246, "MP2": 0.95, "CCSD(T)": 1.326, "ZBL": 8.465, "Kr–C": 2.927, "Molière": 3.048}, {"distance_Å": 2.2, "r²SCAN": -0.7, "LDA": -1.546, "PBE0": -0.564, "ωB97M-V": -0.461, "Hartree–Fock": 1.125, "MP2": -0.41, "CCSD(T)": -0.335, "ZBL": 4.801, "Kr–C": 1.303, "Molière": 1.283}, {"distance_Å": 2.4, "r²SCAN": -1.41, "LDA": -2.16, "PBE0": -1.297, "ωB97M-V": -1.191, "Hartree–Fock": 0.138, "MP2": -1.083, "CCSD(T)": -1.081, "ZBL": 2.784, "Kr–C": 0.585, "Molière": 0.544}], "closest_approach": {"about": "The turning point of a head-on collision with that energy in the centre-of-mass frame, by interpolating each method's energies.", "values": [{"energy_eV": 1, "distance_Å": {"r²SCAN": 2.014, "LDA": 1.914, "PBE0": 2.024, "ωB97M-V": 2.033, "Hartree–Fock": 2.216, "MP2": 1.995, "CCSD(T)": 2.029, "ZBL": 2.792, "Kr–C": 2.266, "Molière": 2.258}, "formulas'_errors_in_%_of_r²SCAN's_distance": {"ZBL": 38.6, "Kr–C": 12.5, "Molière": 12.1}, "of_the_methods_but_Hartree–Fock": {"spread_in_%_of_r²SCAN's_distance": 5.9, "against_ZBL": "all stop the atoms closer together"}}, {"energy_eV": 3, "distance_Å": {"r²SCAN": 1.884, "LDA": 1.817, "PBE0": 1.892, "ωB97M-V": 1.897, "Hartree–Fock": 2.017, "MP2": 1.866, "CCSD(T)": 1.891, "ZBL": 2.372, "Kr–C": 1.994, "Molière": 2.004}, "formulas'_errors_in_%_of_r²SCAN's_distance": {"ZBL": 25.9, "Kr–C": 5.8, "Molière": 6.3}, "of_the_methods_but_Hartree–Fock": {"spread_in_%_of_r²SCAN's_distance": 4.3, "against_ZBL": "all stop the atoms closer together"}}, {"energy_eV": 10, "distance_Å": {"r²SCAN": 1.669, "LDA": 1.638, "PBE0": 1.673, "ωB97M-V": 1.675, "Hartree–Fock": 1.74, "MP2": 1.661, "CCSD(T)": 1.673, "ZBL": 1.943, "Kr–C": 1.701, "Molière": 1.729}, "formulas'_errors_in_%_of_r²SCAN's_distance": {"ZBL": 16.4, "Kr–C": 1.9, "Molière": 3.6}, "of_the_methods_but_Hartree–Fock": {"spread_in_%_of_r²SCAN's_distance": 2.2, "against_ZBL": "all stop the atoms closer together"}}, {"energy_eV": 30, "distance_Å": {"r²SCAN": 1.438, "LDA": 1.424, "PBE0": 1.44, "ωB97M-V": 1.441, "Hartree–Fock": 1.463, "MP2": 1.434, "CCSD(T)": 1.44, "ZBL": 1.59, "Kr–C": 1.441, "Molière": 1.484}, "formulas'_errors_in_%_of_r²SCAN's_distance": {"ZBL": 10.6, "Kr–C": 0.2, "Molière": 3.2}, "of_the_methods_but_Hartree–Fock": {"spread_in_%_of_r²SCAN's_distance": 1.2, "against_ZBL": "all stop the atoms closer together"}}, {"energy_eV": 100, "distance_Å": {"r²SCAN": 1.172, "LDA": 1.166, "PBE0": 1.172, "ωB97M-V": 1.172, "Hartree–Fock": 1.179, "MP2": 1.171, "CCSD(T)": 1.172, "ZBL": 1.251, "Kr–C": 1.165, "Molière": 1.221}, "formulas'_errors_in_%_of_r²SCAN's_distance": {"ZBL": 6.8, "Kr–C": -0.6, "Molière": 4.3}, "of_the_methods_but_Hartree–Fock": {"spread_in_%_of_r²SCAN's_distance": 0.6, "against_ZBL": "all stop the atoms closer together"}}, {"energy_eV": 300, "distance_Å": {"r²SCAN": 0.938, "LDA": 0.935, "PBE0": 0.938, "ωB97M-V": 0.939, "Hartree–Fock": 0.942, "MP2": 0.939, "CCSD(T)": 0.939, "ZBL": 0.981, "Kr–C": 0.927, "Molière": 0.991}, "formulas'_errors_in_%_of_r²SCAN's_distance": {"ZBL": 4.6, "Kr–C": -1.2, "Molière": 5.6}, "of_the_methods_but_Hartree–Fock": {"spread_in_%_of_r²SCAN's_distance": 0.4, "against_ZBL": "all stop the atoms closer together"}}, {"energy_eV": 1000, "distance_Å": {"r²SCAN": 0.695, "LDA": 0.694, "PBE0": 0.695, "ωB97M-V": 0.695, "Hartree–Fock": 0.696, "ZBL": 0.725, "Kr–C": 0.69, "Molière": 0.75}, "formulas'_errors_in_%_of_r²SCAN's_distance": {"ZBL": 4.3, "Kr–C": -0.7, "Molière": 7.9}, "of_the_methods_but_Hartree–Fock": {"spread_in_%_of_r²SCAN's_distance": 0.2, "against_ZBL": "all stop the atoms closer together"}}, {"energy_eV": 3000, "distance_Å": {"r²SCAN": 0.51, "LDA": 0.509, "PBE0": 0.51, "ωB97M-V": 0.51, "Hartree–Fock": 0.51, "ZBL": 0.527, "Kr–C": 0.504, "Molière": 0.547}, "formulas'_errors_in_%_of_r²SCAN's_distance": {"ZBL": 3.3, "Kr–C": -1.1, "Molière": 7.4}, "of_the_methods_but_Hartree–Fock": {"spread_in_%_of_r²SCAN's_distance": 0.1, "against_ZBL": "all stop the atoms closer together"}}]}, "momentum_transfer_cross_section": {"about": "The classical scattering integral of 1 − cos θ over the impact area, at that energy in the centre-of-mass frame, by our own quadrature. A calculated curve counts only where it's positive, so the pair's attraction is left out. The nuclear stopping is the energy that the moving atom loses to one at rest, integrated over the impact area, and so is that area times half its loss in a head-on collision. It's for the elements' mean masses, and leaves out electronic stopping.", "values": [{"energy_eV": 100, "area_Å²": {"r²SCAN": 4.91, "LDA": 4.86, "PBE0": 4.92, "ωB97M-V": 4.92, "Hartree–Fock": 4.98, "MP2": 4.9, "CCSD(T)": 4.92, "ZBL": 5.66, "Kr–C": 4.84, "Molière": 5.26}, "formulas'_errors_in_%_of_r²SCAN's_area": {"ZBL": 15.3, "Kr–C": -1.4, "Molière": 7.0}, "nuclear_stopping": {"As on Tl": {"energy_in_the_laboratory_eV": 137, "eV_Å²": {"r²SCAN": 264.0, "ZBL": 304.0}}, "Tl on As": {"energy_in_the_laboratory_eV": 373, "eV_Å²": {"r²SCAN": 719.0, "ZBL": 829.0}}}}, {"energy_eV": 300, "area_Å²": {"r²SCAN": 3.22, "LDA": 3.2, "PBE0": 3.22, "ωB97M-V": 3.22, "Hartree–Fock": 3.24, "MP2": 3.22, "CCSD(T)": 3.23, "ZBL": 3.55, "Kr–C": 3.15, "Molière": 3.55}, "formulas'_errors_in_%_of_r²SCAN's_area": {"ZBL": 10.3, "Kr–C": -2.1, "Molière": 10.1}, "nuclear_stopping": {"As on Tl": {"energy_in_the_laboratory_eV": 410, "eV_Å²": {"r²SCAN": 519.0, "ZBL": 572.0}}, "Tl on As": {"energy_in_the_laboratory_eV": 1118, "eV_Å²": {"r²SCAN": 1410.0, "ZBL": 1560.0}}}}, {"energy_eV": 1000, "area_Å²": {"r²SCAN": 1.85, "LDA": 1.84, "PBE0": 1.85, "ωB97M-V": 1.85, "Hartree–Fock": 1.86, "ZBL": 2.0, "Kr–C": 1.81, "Molière": 2.12}, "formulas'_errors_in_%_of_r²SCAN's_area": {"ZBL": 8.1, "Kr–C": -2.2, "Molière": 14.3}, "nuclear_stopping": {"As on Tl": {"energy_in_the_laboratory_eV": 1367, "eV_Å²": {"r²SCAN": 993.0, "ZBL": 1070.0}}, "Tl on As": {"energy_in_the_laboratory_eV": 3728, "eV_Å²": {"r²SCAN": 2710.0, "ZBL": 2930.0}}}}, {"energy_eV": 3000, "area_Å²": {"r²SCAN": 1.02, "LDA": 1.01, "PBE0": 1.02, "ωB97M-V": 1.02, "Hartree–Fock": 1.02, "ZBL": 1.1, "Kr–C": 1.0, "Molière": 1.19}, "formulas'_errors_in_%_of_r²SCAN's_area": {"ZBL": 7.9, "Kr–C": -1.5, "Molière": 16.9}, "nuclear_stopping": {"As on Tl": {"energy_in_the_laboratory_eV": 4100, "eV_Å²": {"r²SCAN": 1640.0, "ZBL": 1770.0}}, "Tl on As": {"energy_in_the_laboratory_eV": 11184, "eV_Å²": {"r²SCAN": 4460.0, "ZBL": 4820.0}}}}]}, "electronic_states": {"about": "In r²SCAN. The screening is the energy as a share of the bare nuclei's repulsion. The spin is the excess of electrons with one spin over those with the other, or 2S. Where S² is well over S(S + 1), the determinant mixes several spin states, and its spin needn't be the true ground state's. Other methods' spins are given where their lowest configuration's differs. A dipole is positive if the second atom's end is. The next configuration's energy is over the lowest's, and is given only where one that was run lies within 1 eV. It has to differ in its numbers of σ, π, δ or φ electrons, or of doubly filled orbitals.", "values": [{"distance_Å": 0.35, "screening": 0.0836, "electrons": "40 σ, 47 π, 20 δ, 7 φ", "spin": 2, "S²": 2.01, "highest_filled_level_eV": -3.55, "dipole_D": -2.64, "next_configuration_eV": 0.21, "starts_tried": 30}, {"distance_Å": 0.4, "screening": 0.066, "electrons": "40 σ, 48 π, 20 δ, 6 φ", "spin": 0, "S²": 1.0, "highest_filled_level_eV": -4.35, "dipole_D": -3.14, "spin_in_other_methods": {"LDA": 2, "PBE0": 2, "ωB97M-V": 2, "Hartree–Fock": 2}, "starts_tried": 22}, {"distance_Å": 0.45, "screening": 0.0525, "electrons": "41 σ, 48 π, 21 δ, 4 φ", "spin": 2, "S²": 2.02, "highest_filled_level_eV": -3.6, "dipole_D": -1.11, "next_configuration_eV": 0.66, "starts_tried": 20}, {"distance_Å": 0.5, "screening": 0.0416, "electrons": "41 σ, 48 π, 21 δ, 4 φ", "spin": 2, "S²": 2.01, "highest_filled_level_eV": -2.69, "dipole_D": 1.75, "spin_in_other_methods": {"LDA": 0, "ωB97M-V": 0}, "next_configuration_eV": 0.31, "starts_tried": 18}, {"distance_Å": 0.6, "screening": 0.0265, "electrons": "42 σ, 48 π, 20 δ, 4 φ", "spin": 2, "S²": 2.01, "highest_filled_level_eV": -2.75, "dipole_D": 0.68, "next_configuration_eV": 0.63, "starts_tried": 14}, {"distance_Å": 0.7, "screening": 0.0177, "electrons": "42 σ, 48 π, 20 δ, 4 φ", "spin": 2, "S²": 2.0, "highest_filled_level_eV": -2.73, "dipole_D": -0.39, "starts_tried": 13}, {"distance_Å": 0.8, "screening": 0.0122, "electrons": "42 σ, 48 π, 20 δ, 4 φ", "spin": 0, "S²": 0.0, "highest_filled_level_eV": -3.06, "dipole_D": -0.72, "spin_in_other_methods": {"Hartree–Fock": 2}, "starts_tried": 8}, {"distance_Å": 0.9, "screening": 0.00845, "electrons": "42 σ, 48 π, 20 δ, 4 φ", "spin": 0, "S²": 0.0, "highest_filled_level_eV": -5.56, "dipole_D": -1.35, "starts_tried": 5}, {"distance_Å": 1.0, "screening": 0.00579, "electrons": "42 σ, 48 π, 20 δ, 4 φ", "spin": 0, "S²": 0.0, "highest_filled_level_eV": -7.2, "dipole_D": -0.49, "starts_tried": 5}, {"distance_Å": 1.1, "screening": 0.00398, "electrons": "42 σ, 48 π, 20 δ, 4 φ", "spin": 0, "S²": 0.0, "highest_filled_level_eV": -6.85, "dipole_D": 0.2, "starts_tried": 5}, {"distance_Å": 1.2, "screening": 0.00274, "electrons": "42 σ, 48 π, 20 δ, 4 φ", "spin": 0, "S²": 0.0, "highest_filled_level_eV": -6.58, "dipole_D": 0.68, "starts_tried": 5}, {"distance_Å": 1.3, "screening": 0.00189, "electrons": "42 σ, 48 π, 20 δ, 4 φ", "spin": 0, "S²": 0.0, "highest_filled_level_eV": -6.37, "dipole_D": 1.05, "starts_tried": 5}, {"distance_Å": 1.4, "screening": 0.0013, "electrons": "42 σ, 48 π, 20 δ, 4 φ", "spin": 0, "S²": 0.0, "highest_filled_level_eV": -6.21, "dipole_D": 1.36, "starts_tried": 7}, {"distance_Å": 1.5, "screening": 0.000881, "electrons": "42 σ, 48 π, 20 δ, 4 φ", "spin": 0, "S²": 0.0, "highest_filled_level_eV": -6.06, "dipole_D": 1.63, "starts_tried": 7}, {"distance_Å": 1.6, "screening": 0.000586, "electrons": "42 σ, 48 π, 20 δ, 4 φ", "spin": 0, "S²": 0.0, "highest_filled_level_eV": -5.92, "dipole_D": 1.89, "starts_tried": 7}, {"distance_Å": 1.8, "screening": 0.000231, "electrons": "42 σ, 48 π, 20 δ, 4 φ", "spin": 0, "S²": 0.0, "highest_filled_level_eV": -5.64, "dipole_D": 2.36, "next_configuration_eV": 0.8, "starts_tried": 7}, {"distance_Å": 2.0, "screening": 6.14e-05, "electrons": "42 σ, 48 π, 20 δ, 4 φ", "spin": 0, "S²": 0.0, "highest_filled_level_eV": -5.37, "dipole_D": 2.8, "spin_in_other_methods": {"Hartree–Fock": 2}, "next_configuration_eV": 0.05, "starts_tried": 12}, {"distance_Å": 2.2, "screening": -4e-05, "electrons": "43 σ, 47 π, 20 δ, 4 φ", "spin": 2, "S²": 2.01, "highest_filled_level_eV": -5.02, "dipole_D": 1.78, "next_configuration_eV": 0.56, "starts_tried": 16}, {"distance_Å": 2.4, "screening": -8.79e-05, "electrons": "43 σ, 47 π, 20 δ, 4 φ", "spin": 2, "S²": 2.01, "highest_filled_level_eV": -4.71, "dipole_D": 2.4, "next_configuration_eV": 0.23, "starts_tried": 16}]}, "convergence_with_the_basis": [{"distance_Å": 0.5, "r²SCAN_eV": {"double_zeta": 3232.0, "triple_zeta": 3200.2, "quadruple_zeta": 3196.1}, "triple_over_quadruple_in_%": 0.1}, {"distance_Å": 0.9, "r²SCAN_eV": {"double_zeta": 364.7, "triple_zeta": 361.2, "quadruple_zeta": 359.6}, "triple_over_quadruple_in_%": 0.4}, {"distance_Å": 1.4, "r²SCAN_eV": {"double_zeta": 36.13, "triple_zeta": 35.67, "quadruple_zeta": 35.5}, "triple_over_quadruple_in_%": 0.5}, {"distance_Å": 1.8, "r²SCAN_eV": {"double_zeta": 5.061, "triple_zeta": 4.938, "quadruple_zeta": 4.883}, "triple_over_quadruple_in_%": 1.1}], "against_VASP": {"about": "How close VASP's PAW files can come. These are other runs than those above: r²SCAN without spin and with Fermi smearing of 0.3 eV, for the pair and its atoms, so that both codes treat spin and occupations alike. The values are free energies. VASP had its PBE-made files, a cubic box of 11 Å and the stated cutoff. Its error is against PySCF with all electrons, and includes those of its frozen cores, its overlapping spheres, its cutoff and its box, and that of PySCF's basis. The box's reached 3.5% in tests with Cs, at 3 eV. VASP's error is given as a percentage only where the all-electron repulsion is over 3 eV. A null is a run that didn't converge or finish, as VASP's may not where its spheres overlap far.", "values": [{"distance_Å": 1.1, "all_electrons_eV": 138.4, "VASP_eV": {"As and Tl at 400 eV": 64.69, "As_d and Tl_d at 400 eV": 106.5, "As_sv_GW and Tl_sv_GW at 900 eV": 140.0}, "error_in_%": {"As and Tl at 400 eV": -53.3, "As_d and Tl_d at 400 eV": -23.0, "As_sv_GW and Tl_sv_GW at 900 eV": 1.2}}, {"distance_Å": 1.2, "all_electrons_eV": 87.08, "VASP_eV": {"As and Tl at 400 eV": 49.44, "As_d and Tl_d at 400 eV": 69.39, "As_sv_GW and Tl_sv_GW at 900 eV": 85.81}, "error_in_%": {"As and Tl at 400 eV": -43.2, "As_d and Tl_d at 400 eV": -20.3, "As_sv_GW and Tl_sv_GW at 900 eV": -1.5}}, {"distance_Å": 1.3, "all_electrons_eV": 55.17, "VASP_eV": {"As and Tl at 400 eV": 37.04, "As_d and Tl_d at 400 eV": 46.23, "As_sv_GW and Tl_sv_GW at 900 eV": 54.33}, "error_in_%": {"As and Tl at 400 eV": -32.9, "As_d and Tl_d at 400 eV": -16.2, "As_sv_GW and Tl_sv_GW at 900 eV": -1.5}}, {"distance_Å": 1.4, "all_electrons_eV": 34.93, "VASP_eV": {"As and Tl at 400 eV": 27.0, "As_d and Tl_d at 400 eV": 30.97, "As_sv_GW and Tl_sv_GW at 900 eV": 34.75}, "error_in_%": {"As and Tl at 400 eV": -22.7, "As_d and Tl_d at 400 eV": -11.3, "As_sv_GW and Tl_sv_GW at 900 eV": -0.5}}, {"distance_Å": 1.5, "all_electrons_eV": 21.86, "VASP_eV": {"As and Tl at 400 eV": 18.97, "As_d and Tl_d at 400 eV": 20.46, "As_sv_GW and Tl_sv_GW at 900 eV": 21.92}, "error_in_%": {"As and Tl at 400 eV": -13.2, "As_d and Tl_d at 400 eV": -6.4, "As_sv_GW and Tl_sv_GW at 900 eV": 0.3}}, {"distance_Å": 1.6, "all_electrons_eV": 13.34, "VASP_eV": {"As and Tl at 400 eV": 12.71, "As_d and Tl_d at 400 eV": 13.07, "As_sv_GW and Tl_sv_GW at 900 eV": 13.42}, "error_in_%": {"As and Tl at 400 eV": -4.8, "As_d and Tl_d at 400 eV": -2.1, "As_sv_GW and Tl_sv_GW at 900 eV": 0.6}}, {"distance_Å": 1.8, "all_electrons_eV": 4.069, "VASP_eV": {"As and Tl at 400 eV": 4.609, "As_d and Tl_d at 400 eV": 4.217, "As_sv_GW and Tl_sv_GW at 900 eV": 4.096}, "error_in_%": {"As and Tl at 400 eV": 13.3, "As_d and Tl_d at 400 eV": 3.6, "As_sv_GW and Tl_sv_GW at 900 eV": 0.7}}, {"distance_Å": 2.0, "all_electrons_eV": 0.062, "VASP_eV": {"As and Tl at 400 eV": 0.586, "As_d and Tl_d at 400 eV": 0.095, "As_sv_GW and Tl_sv_GW at 900 eV": 0.076}}, {"distance_Å": 2.2, "all_electrons_eV": -1.639, "VASP_eV": {"As and Tl at 400 eV": -1.302, "As_d and Tl_d at 400 eV": -1.636, "As_sv_GW and Tl_sv_GW at 900 eV": -1.631}}, {"distance_Å": 2.4, "all_electrons_eV": -2.311, "VASP_eV": {"As and Tl at 400 eV": -2.142, "As_d and Tl_d at 400 eV": -2.311, "As_sv_GW and Tl_sv_GW at 900 eV": -2.306}}]}, "run_times": ["a free atom's levels in PySCF, in r²SCAN and then Hartree–Fock, to choose its frozen core, 2 runs (1 atoms): 3 to 9 s each on 16 vCPUs (AMD EPYC, Intel Xeon).", "all-electron runs of a free atom in PySCF: a search of its configurations in r²SCAN, and then LDA, PBE0, ωB97M-V, Hartree–Fock, MP2 and CCSD(T), 2 runs (1 atoms): 27 to 54 s each on 16 vCPUs (AMD EPYC, Intel Xeon).", "all-electron runs of the pair at each distance in PySCF: a search of its configurations in r²SCAN, and then LDA, PBE0, ωB97M-V, Hartree–Fock, MP2 and CCSD(T) (2 atoms): 5,454 s on 32 vCPUs (AMD EPYC).", "a search of the pair's configurations, in all-electron Hartree–Fock in PySCF (2 atoms): 1,439 s on 32 vCPUs (Intel Xeon).", "all-electron r²SCAN single points without spin in PySCF, of the pair and its atoms (2 atoms): 173 s on 16 vCPUs (AMD EPYC)."]}